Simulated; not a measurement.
{"formula": "La2GeS5", "space_group": "Pbam", "property": "Bader charges", "method": {"name": "r²SCAN, with Bader's analysis of the density", "program": "our DFT code", "known_error": "In our tests on over 100 crystals, our DFT code's and VASP's mean charges of an element differed by 0.01 e in the median, and by about 0.3 e at most, in perchlorates, where our DFT code's match a calculation with all the electrons."}, "notes": ["Sites are numbered by element in the order of the structure's list, and are given only where an element's atoms differ by 0.05 e or more.", "A Bader charge is not an oxidation state: in a salt it's usually smaller, and in an alloy it also counts how the atoms share the space.", "Our own script averages the atoms' charges, and gives any maximum of the density on a bond between two like atoms of a non-metal or metalloid to those atoms.", "Electrons between the atoms, as in an electride, count as an atom's unless the density has a maximum there."], "caution": "The crystal's structure or ground state is in some doubt; see the notes after the results.", "values": {"mean_charges_e": {"La": 1.91, "Ge": 1.32, "S": -1.03}, "charges_of_unlike_sites_e": {"S1": -1.12, "S2": -0.91, "S3": -1.1}, "mean_basin_volumes_Å3": {"La": 19.9, "Ge": 12.4, "S": 24.5}}, "structure": {"cell": {"a": 8.007, "b": 11.087, "c": 3.938}, "sites": [["La", "4g", 0.0925, 0.3294, 0], ["Ge", "2b", 0, 0, 0.5], ["S", "2d", 0, 0.5, 0.5], ["S", "4g", 0.1824, 0.0607, 0], ["S", "4h", 0.1249, 0.8031, 0.5]], "relaxed_in": "r²SCAN", "starting_structure": "a guess, made by putting other elements into another crystal's structure, and relaxing or resizing it with learned potentials"}, "ground_state": {"method": "r²SCAN", "program": "our DFT code", "energy_above_hull_meV_per_atom": 120, "magnetic_order": "none"}, "notes_on_the_results": {"notes": ["The remaining notes are on the crystal's structure and ground state.", "The crystal lies 120 meV per atom above another structure of this formula, a measured one (COD 2107098) in space group P2_1/c.", "The ground state's bands, in r²SCAN, touch or overlap only slightly, and that functional can close a real gap."]}, "run_times": {"this_property": ["Our DFT code, r²SCAN single point with Bader charges (16 atoms, 264 k-points): 18 s on 16 vCPUs (Intel Xeon)."]}}